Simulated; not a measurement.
{"formula": "Co3Al2Si3O12", "space_group": "Ia-3d", "property": "relaxed structure and ground state", "method": {"name": "PBE0", "program": "dft", "in_general": "The crystal is relaxed with density functional theory in a plane-wave PAW code, using PBE0, a hybrid functional with a quarter of exact exchange, with spin. DFT starts from a learned potential's guess (PET-MAD or PET-OMat) where that lies near the starting structure, and from the starting structure too where the guess goes far. A few collinear magnetic orders are tried wherever a moment survives, and the relaxation keeps the starting symmetry unless such an order lowers it. All this is at 0 K, for perfectly ordered crystals, without zero-point energy, spin–orbit coupling, a Hubbard U or long-range dispersion forces. Here r²SCAN relaxes each crystal first and searches its magnetic orders. PBE0 then relaxes it again on a coarser k-mesh, and its energy is corrected to the usual mesh by the change that r²SCAN shows between the two. In HSE06, where we tested it, that leaves an error of about 2 meV per atom in an insulator, and up to 20 in a metal. Where both functionals give a crystal no moments and a gap of over 0.15 eV, and r²SCAN shows that the coarser mesh displaces its structure, that is corrected in the same way.", "caveats": ["The hcp Co that was compared keeps the crystal's symmetry. In our tests in HSE06, a state of its d orbitals with lower symmetry lay up to 0.11 eV per atom below that, though still above fcc Co."]}, "notes": ["The hcp Co that was compared keeps the crystal's symmetry. In our tests in HSE06, a state of its d orbitals with lower symmetry lay up to 0.11 eV per atom below that, though still above fcc Co."], "structure": {"cell": {"a": 11.448}, "sites": [["Co", "24c", 0.125, 0, 0.25], ["Al", "16a", 0, 0, 0], ["Si", "24d", 0.375, 0, 0.25], ["O", "96h", 0.0337, 0.0512, 0.653]], "relaxed_in": "PBE0", "starting_structure": "a measured one from the Crystallography Open Database", "before_relaxation": {"space_group": "Ia-3d", "cell": {"a": 11.46}, "sites": [["Co", "24c", 0.125, 0, 0.25], ["Al", "16a", 0, 0, 0], ["Si", "24d", 0.375, 0, 0.25], ["O", "96h", 0.0336, 0.0512, 0.6529]]}}, "values": {"volume_Å3_per_atom": 9.38, "density_g_per_cm3": 4.49, "formation_energy_eV_per_atom": -2.554, "band_gap_eV": 5.84, "least_direct_gap_eV": 5.84, "magnetic_order": "antiferromagnetic", "net_spin_moment_μB_per_formula_unit": 0.0, "largest_atomic_spin_moment_μB": 2.7}, "measured": ["Measured at an unlisted temperature: a = 11.460 Å (Ross et al., American Mineralogist 81, 61, 1996; COD 9001715). The relaxed volume is 0.3% smaller. In the measured cell, the relaxed fractional coordinates put every atom within 0.01 Å of its measured place."], "notes_on_the_results": {"notes": ["Relaxed Co₃Al₂Si₃O₁₂: space group Ia-3d, 80 atoms in the primitive cell, 9.38 Å³ per atom, 4.49 g/cm³", "Neighbours: Co has 8 O (4 at 2.21 and 4 at 2.33 Å). Al has 6 O at 1.89 Å [AlO₆ octahedron]. Si has 4 O at 1.63 Å [SiO₄ tetrahedron, angles 100 to 114°]. O has 1 Si at 1.63 Å, 1 Al at 1.89 Å (Si–O–Al 131°) and 2 Co at 2.21 and 2.33 Å. The shortest Co–Si distance is 2.86 Å, Co–Al 3.20 Å, Al–Si 3.20 Å, Co–Co 3.51 Å and Si–Si 3.51 Å.", "Formation energy: −2.554 eV per atom, from ferromagnetic fcc Co (space group Fm-3m; PBE0 puts this form 130 meV per atom lower than hcp Co), fcc Al (space group Fm-3m), Si (space group Fd-3m) and O₂ molecules.", "Magnetism: antiferromagnetic, with no net moment. Spins are parallel out to 3.51 Å, and opposed in all of the Co–Co pairs at 5.35 Å and in all at 5.72 Å. The moments within atomic spheres, whose radii are about 0.4 of each atom's shortest bond and so grow with it, are Co ±2.70, O ±0.04 μB. r²SCAN searched the magnetic orders from 21 collinear starts, and its best with opposed spins was then relaxed in PBE0, as were parallel spins. In PBE0 it lies 1.1 meV per Co below them. In r²SCAN itself, the best order with opposed spins lies 2.4 meV per Co below parallel spins.", "r²SCAN had relaxed the crystal to 9.35 Å³ per atom.", "Band gap (PBE0): 5.84 eV, direct, at H. The conduction bands are as low at N, to within 0.01 eV. On this structure r²SCAN's gap is 2.30 eV, and direct."]}, "run_times": {"this_calculation": ["The learned potential PET-OMat, first guess at the structure, which DFT may not use (80 atoms): 12 s on 4 vCPUs (Intel Xeon).", "r²SCAN single point, 24 runs (80 atoms, spin-polarised): from 8 s (2×2×2 k-mesh, light settings) to 92 s (4×4×4 k-mesh) on 16 vCPUs, summing to 9.1 min.", "r²SCAN single point, 5 runs (80 atoms, 2×2×2 k-mesh): from 14 s (light settings) to 29 s (spin-polarised) on 4 vCPUs, summing to 1.9 min.", "r²SCAN relaxation (80 atoms, 3×3×3 k-mesh, spin-polarised, 6 steps): 28 s on 16 vCPUs (AMD EPYC).", "PBE0 single point, 2 runs (80 atoms, 2×2×2 k-mesh, spin-polarised): 68 s to 1.8 min each on 32 vCPUs (AMD EPYC).", "PBE0 single point (80 atoms, 2×2×2 k-mesh, spin-polarised): 1.9 min on 16 vCPUs (Intel Xeon).", "PBEsol+U single point, 4 runs (80 atoms, 2×2×2 k-mesh, spin-polarised): 24 to 35 s each on 4 vCPUs, summing to 2.1 min.", "PBEsol+U search for the lowest filling of the orbitals, 2 runs (80 atoms, 2×2×2 k-mesh, spin-polarised, light settings): 92 s to 2.1 min each on 16 vCPUs (Intel Xeon).", "PBE0 single point, 2 runs (80 atoms, 2×2×2 k-mesh, spin-polarised): 4.3 to 9.5 min each on 32 vCPUs (AMD EPYC).", "PBE0 relaxation, 2 runs (80 atoms, 2×2×2 k-mesh, spin-polarised, 5 steps): 1.7 to 2.2 min each on 32 vCPUs (AMD EPYC).", "r²SCAN single point with band energies, 3 runs (80 atoms, 4×4×4 k-mesh, spin-polarised): from 96 s (bands at 18 k-points) to 2.2 min (bands at 22 k-points) on 16 vCPUs, summing to 5.4 min.", "Together these used 17 vCPU-hours."]}}